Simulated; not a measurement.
{"formula": "PbCoPuO6", "space_group": "P-31c", "property": "relaxed structure and formation energy", "method": {"name": "r²SCAN+U (U = 2.3 eV on Co and 1 eV on Pu)", "program": "dft", "known_error": "On 18 oxides and halides of Np and Pu in our tests, each left out of the fit of its elements' energies, it missed measured formation enthalpies by 0.04 eV per atom on average, but, partly against estimated enthalpies, it put some halides 0.05 to 0.27 too low."}, "notes": ["A learned potential took the relaxation's first steps, and DFT finished it. No distortion of lower symmetry was looked for, except any that an order of spins or orbitals brings, so the crystal may be unstable against one.", "The values with spin–orbit coupling rest on a further run, with no atom moved and the spins started along c. All the others leave it out. Without spin–orbit coupling, the formation energy of a compound of Pb or Bi is probably too low.", "The hull is built from a list of measured and predicted phases of these elements, in the same method. Most of those were relaxed by a learned potential and then loosely by DFT, which in a few left the potential's cell as it was.", "The energies of the metals with a U, and of O₂, F₂ and Cl₂, each have a shift that is fitted to measured formation enthalpies.", "The density takes Pu's mass number as 244.", "The formation energy is relative to fcc Pb, Co's fitted energy, Pu's fitted energy and O₂'s fitted energy.", "Our list of phases has no other structure of this formula, so none was compared.", "The moments on plutonium are the spins alone, without the orbital moment, which opposes the spin and is usually as large or larger. The real moments on plutonium, and their order, may be quite different, or they may vanish.", "Plutonium has no stable isotope, so this crystal is radioactive.", "The formation energy isn't corrected for spin–orbit coupling.", "In our tests on NpO₂ and PuO₂, the gap in r²SCAN+U was 0.9 to 1.4 eV too narrow (against the measured gaps in McCleskey et al., J. Appl. Phys. 113, 013515, 2013).", "With spin–orbit coupling a gap in r²SCAN+U is usually too narrow, so it needn't be nearer the real one than the gap without.", "r²SCAN+U can choose the wrong magnetic order, or give one to a crystal that really has none."], "caution": "Some of these results are doubtful; see the notes after them.", "structure": {"cell": {"a": 5.13, "c": 10.999}, "sites": [["Pb", "2b", 0, 0, 0], ["Co", "2c", "1/3", "2/3", 0.25], ["Pu", "2d", "2/3", "1/3", 0.25], ["O", "12i", 0.0137, 0.3727, 0.151]], "relaxed_in": "r²SCAN+U (U = 2.3 eV on Co and 1 eV on Pu)", "before_relaxation": {"source": "a calculated one from the Alexandria database", "space_group": "P-31c", "cell": {"a": 5.174, "c": 11.11}, "sites": [["Pb", "2b", 0, 0, 0], ["Co", "2c", "1/3", "2/3", 0.25], ["Pu", "2d", "2/3", "1/3", 0.25], ["O", "12i", 0.0129, 0.3736, 0.1506]]}}, "values": {"formation_energy_eV_per_atom": -1.72, "energy_above_hull_meV_per_atom": 178, "band_gap_eV": 1.44, "gap_is_direct": true, "least_direct_gap_eV": 1.44, "density_g_per_cm3": 8.03, "volume_Å3_per_atom": 13.93, "magnetic_order": "antiferromagnetic", "kind_of_order_is_decided_in_this_method": true, "net_moment_μB_per_formula_unit": 0.0, "band_gap_with_spin_orbit_eV": 1.18, "dimensions_of_bonding": 3, "is_polar": false, "nearest_neighbours_Å": {"Co–O": 1.92, "Pu–O": 2.01, "Pb–O": 2.51}, "neighbours": {"Pb": "6 O at 2.51 Å [PbO₆ octahedron, angles 81 to 99°]", "Co": "6 O at 1.92 Å [CoO₆ octahedron, angles 84 to 94°]", "Pu": "6 O at 2.01 Å [PuO₆ octahedron, angles 80 to 94°]", "O": "1 Co at 1.92 Å, 1 Pu at 2.01 Å and 1 Pb at 2.51 Å"}, "shortest_distances_of_other_pairs_Å": {"Co–Pu": 2.96}, "lowest_mixture_of_other_formulas": [{"formula": "PbO2", "space_group": "P4_2/mnm", "share_of_atoms": 0.333, "formation_energy_eV_per_atom": -1.063, "structure_is_from": "the Materials Project"}, {"formula": "PuO2", "space_group": "Fm-3m", "share_of_atoms": 0.333, "formation_energy_eV_per_atom": -3.613, "structure_is_from": "the Materials Project"}, {"formula": "Co3O4", "space_group": "Fd-3m", "share_of_atoms": 0.259, "formation_energy_eV_per_atom": -1.309, "structure_is_from": "the Materials Project"}, {"formula": "O2", "share_of_atoms": 0.074}], "energy_above_that_mixture_meV_per_atom": 178}, "notes_on_the_results": {"notes": ["Through its 6 O, Pb shares corners with 6 Co and 6 Pu. Through its 6 O, Co shares edges with 3 Pu, and corners with 6 Pb. Through its 6 O, Pu shares edges with 3 Co, and corners with 6 Pb.", "Occupations of the d and f shells' natural orbitals, out of 1 for each spin, with U = 2.3 eV on Co and 1 eV on Pu: Co, majority 0.98 × 2, 0.97, 0.36 × 2 and minority 0.99 × 2, 0.98, 0.34 × 2; Pu, majority 0.99, 0.54 × 2, 0.52, 0.22, 0.21 × 2 and minority 0.36, 0.35 × 2, 0.19, 0.18 × 2, 0.02. These 5f orbitals are found without spin–orbit coupling, which would mix them, so the real states are combinations of them.", "The electrons with a U may settle in several states, and this is the lowest that a search found in this cell.", "The band gap is direct, at M. The conduction bands are as low at Γ, to within 0.01 eV."]}, "run_times": {"relaxation_and_ground_state": ["The learned potential PET-OMat, first guess at the structure, which DFT may not use (18 atoms): 9 s on 4 vCPUs (Intel Xeon).", "r²SCAN+U single point, 14 runs (18 atoms): from 16 s (48 k-points, light settings) to 90 s (108 k-points, spin-polarised, light settings) on 4 vCPUs (Intel Xeon), summing to 11 min.", "r²SCAN+U single point, 10 runs (spin-polarised): from 16 s (36 atoms, 50 k-points, light settings) to 66 s (36 atoms, 48 k-points, light settings) on 16 vCPUs, summing to 5.7 min.", "r²SCAN+U search for the lowest filling of the orbitals, 3 runs (18 atoms, 12 k-points, spin-polarised, light settings): 22 s to 9.1 min each on 4 vCPUs (Intel Xeon), summing to 16 min.", "r²SCAN+U relaxation, 5 runs (18 atoms, spin-polarised): from 31 s (75 k-points, 2 steps) to 2.5 min (75 k-points, 10 steps) on 16 vCPUs (Intel Xeon), summing to 6.2 min.", "r²SCAN+U single point with band energies, 2 runs (18 atoms, 256 k-points, spin-polarised): 38 s (bands at 35 k-points) and 2.1 min (bands at 9 k-points) on 16 vCPUs.", "r²SCAN+U single point with band energies (18 atoms, 32 k-points, bands at 7 k-points, spin-polarised): 71 s on 4 vCPUs (Intel Xeon).", "r²SCAN+U+SOC single point with band energies, 2 runs (18 atoms, 32 k-points): 79 s (bands at 7 k-points) and 7.7 min (with a search for the band edges over many further k-points) on 16 vCPUs (Intel Xeon).", "Together these used 8.2 vCPU-hours."]}}